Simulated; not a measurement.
{"formula": "ZrTe3", "space_group": "P2_1/m", "property": "core-level shift in X-ray photoemission", "of": {"line": "Te 3d", "reference": "NiTe₂, in space group 164"}, "method": {"name": "r²SCAN without spin–orbit coupling, with a core electron lifted to the Fermi level on one atom in a supercell of 32 atoms, and the valence electrons relaxed (ΔSCF). Our own script subtracts the reference crystal's result", "program": "VASP 6.6.1", "known_error": "In our tests on 43 lines of metals it missed the measured shifts by 0.3 eV on average, and Pd's and Pt's in intermetallics were about 0.6 too high."}, "notes": ["The sites of Te are numbered as the structure lists them, and a value without a site is the mean over its atoms.", "A positive shift is a higher binding energy than the reference's. The initial-state part is from the level's depth in the ground state, and the screening part is positive where the hole is screened less well than in the reference. Satellites, vibrations and surfaces are left out.", "The level's depth is from the crystal's own cell, and the screening part from two runs of the supercell with the same settings, with the hole and without. There the hole's atom is a species of its own, and the others may have softer PAW files.", "The reference was calculated at its measured structure."], "values": {"binding_energy_from_the_fermi_level_eV": 572.09, "binding_energy_shift_eV": -0.53, "initial_state_part_eV": -0.89, "screening_part_eV": 0.36, "binding_energy_from_the_fermi_level_by_site_eV": {"Te1": 572.17, "Te2": 572.19, "Te3": 571.92}, "binding_energy_shift_by_site_eV": {"Te1": -0.45, "Te2": -0.43, "Te3": -0.7}, "initial_state_part_by_site_eV": {"Te1": -0.77, "Te2": -0.76, "Te3": -1.13}, "screening_part_by_site_eV": {"Te1": 0.32, "Te2": 0.33, "Te3": 0.43}, "counted_from": "the Fermi level", "reference_counted_from": "the Fermi level"}, "structure": {"cell": {"a": 5.902, "b": 3.943, "c": 10.242, "beta": 97.89}, "sites": [["Zr", "2e", 0.2103, 0.25, 0.3332], ["Te", "2e", 0.0707, 0.25, 0.83], ["Te", "2e", 0.5941, 0.25, 0.8365], ["Te", "2e", 0.7364, 0.25, 0.4466]], "relaxed_in": "r²SCAN+rVV10", "starting_structure": "a measured one from the Crystallography Open Database"}, "ground_state": {"method": "r²SCAN+rVV10", "program": "our DFT code", "energy_above_hull_meV_per_atom": 0, "magnetic_order": "none"}, "run_times": {"this_property": ["VASP, r²SCAN ground state with its core levels, 2 runs: 73 s (8 atoms, 392 k-points) and 87 s (3 atoms, 3,757 k-points) on 16 vCPUs (AMD EPYC).", "VASP, r²SCAN ΔSCF core-level binding energy from a ground state and a core-hole run, 4 runs: from 2.8 min (32 atoms, 24 k-points) to 10 min (54 atoms, 25 k-points) on 16 vCPUs, summing to 22 min.", "Together these used 6.4 vCPU-hours.", "Its runs, timed or not, include those on its reference."]}}